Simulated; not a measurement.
{"formula": "Ag25Bi3O18", "space_group": "P-3", "property": "point defect", "of": {"defect": "N on O's site", "site": ["O", "6g", 0.0756, 0.1715, 0.7032]}, "method": {"name": "r²SCAN supercell at one k-point, searched from several starting structures in PBEsol, corrected for its size, and set against HSE06's band edges", "program": "VASP 6.6.1, with our DFT code for the band edges and the permittivity, and pydefect 0.10.1 for the correction", "known_error": "Twenty-four acceptors' levels were 0.26 eV from measured ones on average, and mostly too deep; formation energies were 0.5 eV off for Schottky and Frenkel pairs, nearly all in halides, and a like calculation of neutral oxygen vacancies was 0.8 eV off."}, "notes": ["Only the nearest neighbours are listed, so longer bonds may be left out.", "The remaining notes are on the crystal's structure and ground state.", "r²SCAN puts Cu's and Ag's filled d levels too high, so such a compound's gap is typically 0.8 to 1.5 eV too narrow, and can close."], "caution": "Some of these results are doubtful; see the notes after them.", "values": {"host_band_gap_eV": 1.1, "stable_charges": null, "transition_levels": [{"charges": "+1/0", "above_valence_band_eV": null, "below_conduction_band_eV": null}, {"charges": "0/-1", "above_valence_band_eV": null, "below_conduction_band_eV": null}], "formation_energy_with_fermi_level_at_valence_band_top_eV": {"+1": 3.16, "0": null, "-1": 4.97}, "formation_energy_with_fermi_level_in_mid_gap_eV": null, "growth_for_these_energies": {"chemical_potentials_from_elements_at_0_K_eV": {"N": -1.03, "O": -0.38}, "in_equilibrium_with": ["N₂ gas at 1000 K and 1 bar", "solid Ag₅BiO₄ from the Materials Project", "solid Ag₃O from the Materials Project"]}}, "structure": {"cell": {"a": 11.59, "c": 6.276}, "sites": [["Ag", "1a", 0, 0, 0], ["Ag", "3e", 0.5, 0, 0], ["Ag", "3f", 0.5, 0, 0.5], ["Ag", "6g", 0.0186, 0.2676, 0.1551], ["Ag", "6g", 0.0501, 0.7439, 0.3382], ["Ag", "6g", 0.234, 0.4831, 0.7465], ["Bi", "1b", 0, 0, 0.5], ["Bi", "2d", "1/3", "2/3", 0.2315], ["O", "6g", 0.0756, 0.1715, 0.7032], ["O", "6g", 0.1564, 0.4646, 0.0556], ["O", "6g", 0.1835, 0.6742, 0.4451]], "relaxed_in": "r²SCAN", "starting_structure": "a measured one from the Crystallography Open Database"}, "ground_state": {"method": "r²SCAN", "program": "our DFT code", "energy_above_hull_meV_per_atom": 0, "magnetic_order": "none"}, "notes_on_the_results": {"notes": ["Charges from +1 to −1 were calculated, in a supercell of 92 atoms whose images lie 11.6 Å apart. There, at one mean-value k-point, away from Γ, VASP relaxed 13 defect structures with PBEsol, and then, with r²SCAN, the best at each charge that the defect held. A relaxation stops, often at its first step in the second functional, once it is predicted to gain under 4 meV more in the first or 8 meV in the second, and that gain is counted. One that runs out of steps may have up to 50 meV left. The size correction (after Kumagai and Oba) uses a static permittivity taken as 14.0 to 14.9 by axis. In our DFT code's perturbation theory with r²SCAN a polar vibration is too near zero in frequency to fix the permittivity, and that vibration is taken as real and very soft. That functional gives this crystal a direct gap of only 0.43 eV, so the permittivity is a rough one, from a coarse k-mesh that avoids the points of high symmetry. Of three sites it is on the one that is lowest at a charge of −1, by 0.55 and 0.56 eV in PBEsol. Its other charges were started only there, and on another site its levels may differ.", "Aligned by the mean electrostatic potential, HSE06's valence-band top lies 0.62 eV below r²SCAN's, and its conduction-band bottom 0.12 eV above r²SCAN's, whose gap is 0.35 eV with the supercell's settings. These values leave out spin–orbit coupling, which hardly changes the ground state's gap. Unless it is said below, a deep level stays put while those edges move, so its depth changes by that edge's shift.", "The level (0/−1) isn't settled: at a charge of 0, not every starting structure settled in the search for a distortion that traps its electron. Whatever that state's energy, the charges +1 and −1 cross 0.91 eV above the valence-band top and 0.19 eV below the conduction-band bottom, so the donor level is at least that deep. The charge of −1 may not be stable at all, since the state at a charge of 0 may lie lower.", "At a charge of −1, it has 3 Ag at 2.10 to 2.14 Å and 1 Bi at 2.26 Å, where O had 3 Ag at 2.13 to 2.54 Å and 1 Bi at 2.15 Å, and lies 0.4 Å off the site. At a charge of +1, it has 3 Ag at 2.08 to 2.13 Å and 1 Bi at 2.27 Å, where O had 3 Ag at 2.13 to 2.54 Å and 1 Bi at 2.15 Å, and lies 0.4 Å off the site.", "By these energies the crystal can't form from O₂ at 1000 K and 1 bar (−1.10 eV for O), so the growth that needs the least of that gas is taken, whether or not it is the best.", "Not every starting structure settled in the search for a distortion that traps an electron at a charge of +1, so a lower state at a charge of 0 may have been missed.", "These further numbers aren't settled. A state at a charge of 0 isn't counted, since a carrier might trap itself more deeply. If it is counted, then by r²SCAN's own states, at +1, 0 and −1, (+1/0) lies 0.24 eV below the conduction-band bottom, and (0/−1) lies 0.15 eV below the conduction-band bottom.", "There is only a bound on the energy at a charge of 0, so the levels on either side aren't settled, and nor is the energy in mid-gap.", "These numbers aren't settled, and are only for information. The charges that came out stable are +1 and −1. With the Fermi level at the valence-band top, the formation energy came out at 4.22 eV or less at a charge of 0. A bound isn't a run's energy, but that of the next charge with a weakly bound carrier added. Counted from the valence-band top, the runs put the level (+1/−1) at 0.91 eV. In mid-gap the formation energy came out at 3.70 eV.", "The remaining notes are on the crystal's structure and ground state.", "The ground state's band edges weren't searched for again with spin–orbit coupling, so its gap with that may be too wide."]}, "run_times": {"this_property": ["Our DFT code, r²SCAN single point (46 atoms, 16 k-points): 36 s on 4 vCPUs (Intel Xeon 6975P-C).", "Our DFT code, HSE06 single point with band energies (46 atoms, 9 k-points, bands at 1 k-point): 2.6 min on 32 vCPUs (AMD EPYC).", "Our DFT code, r²SCAN single point with band energies (46 atoms, 36 k-points, bands at 4 k-points): 46 s on 4 vCPUs (AMD EPYC 9R45).", "Our DFT code, r²SCAN DFPT permittivity and Born charges with their ground state (46 atoms, 16 k-points): 35 min on 16 vCPUs (AMD EPYC).", "Our DFT code, r²SCAN DFPT Γ-point phonons with their ground state (46 atoms, 16 k-points): 11 h on 16 vCPUs (AMD EPYC).", "pydefect, finite-size charge corrections, 13 runs: 2 to 4 s each on 4 vCPUs, summing to 30 s.", "Its runs, timed or not, include those on the perfect crystal, and any on an element, but not those behind its hull of competing phases."]}}